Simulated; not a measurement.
{"subject": "SiGe with Ga on 3.7% of the Si sites (8.7×10²⁰ cm⁻³)", "series": ["Dopants on 3.7% of the Si sites of SiGe (8.7×10²⁰ cm⁻³)", "Ga on Si in SiGe"], "host": {"name": "SiGe", "space_group": "F-43m", "conventional_vectors_ang": {"a": [5.547, 0.0, 0.0], "b": [0.0, 5.547, 0.0], "c": [0.0, 0.0, 5.547]}, "about": "Its lattice was relaxed beforehand in our DFT code, with r²SCAN. It's an ordered model of an alloy whose real crystals are usually disordered.", "conduction_edge_at": "0.83 of the way from Γ to X", "valence_edge_at": "Γ"}, "cell": {"about": "One neutral dopant in a periodic cell with the undoped lattice, so the dopants form an ordered array, all of them substitutional, with no pairs, clusters or compensating defects. It doesn't show whether so much can be dissolved, or how much of it would be active in a real sample. In particular, one neutral dopant can't form a negative DX centre by taking another's electron.", "formula": "Ge27Si26Ga", "nearest_dopants_apart_ang": 11.8, "vectors_ang": [[0.0, 8.32, 8.32], [8.32, 0.0, 8.32], [8.32, 8.32, 0.0]]}, "structure": {"method": "r²SCAN in VASP 6.6.1 (our patched build), on a k-mesh of 3×3×3, through Γ, with our own optimiser. PBEsol first relaxed 6 starts with no symmetry in a cell of 64 atoms: the dopant on its site, with its neighbours moved out or in, with a bond broken in either of two ways, and shaken. r²SCAN then relaxed the lowest few there, each with the symmetry that it nearly had, and the best once more with no symmetry and a bond stretched. The lowest, and up to three others that might be lower at this concentration, were then relaxed in this cell. A form with less symmetry is taken only if it's lower by about 0.03 eV. In r²SCAN, a dopant whose valence differs from the replaced atom's began with a moment, and unless one is given lost it, or was lower without it. A hybrid's own relaxation, which wasn't run, might trap a carrier that this leaves free.", "site": "Si site, beside 4 Ge", "point_group": "-43m", "keeps_the_site's_symmetry": true, "dopant's_move_ang": 0.0, "bonds_ang": ["Ge 2.414", "Ge 2.414", "Ge 2.414", "Ge 2.414"], "the_replaced_atom's_bonds_ang": ["Ge 2.402", "Ge 2.402", "Ge 2.402", "Ge 2.402"], "atoms_near_the_dopant_ang": ["Ga 0.000 0.000 0.000", "Ge -1.393 1.393 1.393", "Ge 1.393 -1.393 1.393", "Ge 1.393 1.393 -1.393", "Ge -1.393 -1.393 -1.393", "Si 2.771 2.771 -0.015", "Si -2.771 -2.771 -0.015", "Si 2.771 -0.015 2.771", "Si 0.015 -2.771 2.771", "Si -2.771 -0.015 -2.771", "Si 0.015 2.771 -2.771", "Si -0.015 2.771 2.771", "Si -2.771 0.015 2.771", "Si -2.771 2.771 0.015", "Si -0.015 -2.771 -2.771", "Si 2.771 0.015 -2.771", "Si 2.771 -2.771 0.015"]}, "lattice_strain": {"method": "r²SCAN in VASP 6.6.1 (our patched build): the doped cell's stress, less the undoped cell's and corrected for the plane waves' cutoff and the forces left on its atoms, over the host's stiffness. This is the strain that would free the cell, to first order, averaged over the dopant's orientations. It includes the free carriers' own effect. The bands below are at the undoped lattice, and the gap's further change is the undoped host's under this strain, in r²SCAN.", "known_error": "Against measured lattices, for 17 dopants in Si, Ge, diamond, GaAs, GaSb and two oxides, the median error in the strain over the dopants' density was 0.25 Å³, or 9%, with every sign right, which passed our check. In those oxides, Nb's in SrTiO₃ was 1% too large, and Sn's in In₂O₃ 37% too small. It has no layered host.", "mean_linear_strain_percent": 0.079, "linear_strain_over_the_dopants'_density_ang3": 0.91, "gap's_further_change_eV": 0.004}, "bands": {"method": "Each method is a self-consistent run in VASP 6.6.1 (our patched build) on the structure above, with a Gaussian smearing of 0.08 eV and no spin–orbit coupling. Our own script unfolds its orbitals by projecting them on the host's Bloch states. A doped cell's band edge is where most of the weight of the host's edge state has gone, so the dopant's own states may lie in the gap beyond it. Where the dopant splits degenerate states, an edge or valley is the mean of those that fold onto one k-point of the cell. Changes are from the same cell with no dopant, and an edge's own shift is against the mean potential at the cores of the host's atoms beyond the dopant's neighbours. A share on an atom is that of the weight within all the atoms' spheres. Carriers count as free where over half of their orbital (or 35%, if that gives a whole number of them) lies on the host's few states nearest the edge, or nearly all on its nearest dozen, and the edge itself holds some. Two filled orbitals that share one such state evenly count as one. The plane waves reach 430 eV, with the PAW files Ga_d_GW, Ge_GW and Si_GW. The undoped host's Fermi surface for that many carriers comes from fine k-meshes of its primitive cell, in the same method, at 0 K, and gives the rigid bands' values. The unfolded band's shift and slope at 4 pairs of k-points then give the values with the dopant, and those with the same carriers in a uniform background in its place. Those points lie away from the array's Bragg planes, on HSE06's surface for the nearest of 0.5, 1, 2 or 3 carriers in the cell. An ordered array also slows an orbital just by mixing in the host's states that it folds nearby, as a random alloy wouldn't. So the slope is divided by that which the same mixture of up to 14 of the nearest would have in the rigid bands. The Fermi level and the edges keep the array's repulsion between those states, except among nearly level ones, whose mean is taken. The optical mass is ne²/ε₀ωp², with ωp unscreened, so a measured plasma edge lies lower by about √ε∞. It has no enhancement by phonons. None of these functionals has the carriers' dynamical screening, which narrows a real doped crystal's gap, and only the hybrid has part of their exchange. The array folds host states near the valence edge onto each other, and the dopant's self-consistent potential mixes them. The scattering potential is the root-mean-square matrix element between those that first become nearly level, about 0.43 eV from the edge and 0.65 Å⁻¹ apart, times the cell's volume. Where a second band is nearly level at the same wavevector, the mean includes the element with it too, which may be zero by symmetry. In the Born approximation the rate of scattering between them goes as its square. It isn't a mobility, and says nothing of scattering between other states. It's left out where the dopant mixes them strongly with further levels.", "known_error": "The masses missed our check against measured plasma energies: for 10 pairs of host and dopant, HSE06's median error was 32%, and the meta-GGAs' 19 to 34%. In HSE06, Mo in In₂O₃ got no mass, and counts as a miss. P in Ge was within 1%, Sn in In₂O₃ about 10% too light, C in GaAs 45% too heavy, and Nb in SrTiO₃ 65% too light. Two labs' masses for Al in ZnO themselves differ by a factor of 1.8. The rise of the absorption edge, or of the Fermi level over the valence edge, missed our check: for 10 donors in oxides and GaN, HSE06's was always above the measured one, by a median of 0.24 eV, or 82%, and the meta-GGAs' by 0.23 to 0.29 eV. It had the right order in 39 of the 41 pairs of one lab's samples that differ by over 0.05 eV. The gap's narrowing by carriers missed our check: for Si in β-Ga₂O₃ and Zn in GaAs, HSE06 gave only about 12% of that inferred from measurements, and the meta-GGAs about 5%. In our tests on F in ZnO and Al in Si, a cutoff of 620 eV with finer grids moved the meta-GGAs' change of gap, Fermi level and mass by at most 1%. For Al in 54 atoms of Si, a finer k-mesh moved HSE06's by 3%, 1% and under 1%. The array's shape matters. For 147 dopants in two shapes of cell, scaled to one concentration, r²SCAN's change of gap differed by a median of 0.012 eV (28% of it), and for one in ten by over 0.04 eV, or more than its own size. Between two shapes of cell, for 120 donors and acceptors in r²SCAN, the dopant's effect on the Fermi level differed by a median of 0.006 eV (2% of its depth), and for one in ten by over 0.04 eV (9%). Its effect on the mass differed by under 4% of the mass for nine in ten.", "HSE06, a screened hybrid": {"k_mesh": "2×2×2, through Γ", "spin": "It was run without spin.", "outcome": "Each dopant gives 1 free hole to the host's valence band, or 8.7×10²⁰ cm⁻³.", "undoped_gap_eV": 1.1, "gap_change_eV": -0.119, "conduction_edge": {"shift_eV": 0.065, "weight_kept_percent": 99, "on_the_dopant_percent": 1.3}, "valence_edge": {"shift_eV": 0.183, "weight_kept_percent": 93, "on_the_dopant_percent": 5.1}, "next_valleys": [{"band": "conduction", "at": "L", "from_the_edge_when_undoped_eV": 0.43, "change_eV": 0.003}], "free_holes": {"with_the_dopant": {"fermi_level_below_the_valence_edge_eV": 0.334, "fermi_level_below_the_conduction_edge_eV": 1.315, "optical_mass_in_electron_masses": 0.32, "unscreened_plasma_energy_eV": 1.93}, "undoped_in_a_uniform_background": {"gap_change_eV": -0.012, "fermi_level_below_the_valence_edge_eV": 0.334, "optical_mass_in_electron_masses": 0.321, "unscreened_plasma_energy_eV": 1.93}, "undoped_with_rigid_bands": {"fermi_level_below_the_valence_edge_eV": 0.323, "optical_mass_in_electron_masses": 0.324, "unscreened_plasma_energy_eV": 1.92, "states_at_the_fermi_level_per_eV_cm3": 4.3e+21}}, "band_at_the_fermi_surface": {"slope_over_the_undoped_band's": 1.01, "at_each_pair_of_k_points": [1.01, 1.01, 1.01, 1.01], "with_only_the_seven_nearest_put_down_to_the_array": 1.0, "with_the_array's_own_slowing": 0.96, "weight_kept_percent": 91, "on_the_dopant_percent": 5.5, "mostly_in_its_shell": "p", "on_the_replaced_atom_when_undoped_percent": 1.5}, "scattering_potential_for_holes_eV_ang3": 50.0}, "r²SCAN, a meta-GGA": {"k_mesh": "6×6×6, through Γ", "spin": "It was run without spin.", "outcome": "Each dopant gives 1 free hole to the host's valence band, or 8.7×10²⁰ cm⁻³.", "undoped_gap_eV": 0.774, "gap_change_eV": -0.08, "conduction_edge": {"shift_eV": 0.066, "weight_kept_percent": 98, "on_the_dopant_percent": 1.3}, "valence_edge": {"shift_eV": 0.146, "weight_kept_percent": 93, "on_the_dopant_percent": 5.0}, "next_valleys": [{"band": "conduction", "at": "L", "from_the_edge_when_undoped_eV": 0.421, "change_eV": 0.0}], "free_holes": {"with_the_dopant": {"fermi_level_below_the_valence_edge_eV": 0.327, "fermi_level_below_the_conduction_edge_eV": 1.021, "optical_mass_in_electron_masses": 0.32, "unscreened_plasma_energy_eV": 1.93}, "undoped_in_a_uniform_background": {"gap_change_eV": 0.019, "fermi_level_below_the_valence_edge_eV": 0.328, "optical_mass_in_electron_masses": 0.321, "unscreened_plasma_energy_eV": 1.93}, "undoped_with_rigid_bands": {"fermi_level_below_the_valence_edge_eV": 0.328, "optical_mass_in_electron_masses": 0.32, "unscreened_plasma_energy_eV": 1.93, "states_at_the_fermi_level_per_eV_cm3": 4.3e+21}, "rigid_bands'_change_with_spin_orbit_coupling": {"fermi_level's_depth_eV": 0.055, "optical_mass_percent": 8}}, "band_at_the_fermi_surface": {"slope_over_the_undoped_band's": 1.0, "at_each_pair_of_k_points": [0.99, 1.0, 1.0, 1.0], "with_only_the_seven_nearest_put_down_to_the_array": 0.99, "with_the_array's_own_slowing": 0.95, "weight_kept_percent": 91, "on_the_dopant_percent": 5.4, "mostly_in_its_shell": "p", "on_the_replaced_atom_when_undoped_percent": 1.5}, "scattering_potential_for_holes_eV_ang3": 48.0}, "TASK, a meta-GGA made for band gaps": {"k_mesh": "6×6×6, through Γ", "spin": "It was run without spin.", "outcome": "Each dopant gives 1 free hole to the host's valence band, or 8.7×10²⁰ cm⁻³.", "undoped_gap_eV": 1.106, "gap_change_eV": -0.086, "conduction_edge": {"shift_eV": 0.071, "weight_kept_percent": 98, "on_the_dopant_percent": 1.2}, "valence_edge": {"shift_eV": 0.157, "weight_kept_percent": 94, "on_the_dopant_percent": 4.6}, "next_valleys": [{"band": "conduction", "at": "L", "from_the_edge_when_undoped_eV": 0.541, "change_eV": -0.002}], "free_holes": {"with_the_dopant": {"fermi_level_below_the_valence_edge_eV": 0.361, "fermi_level_below_the_conduction_edge_eV": 1.381, "optical_mass_in_electron_masses": 0.298, "unscreened_plasma_energy_eV": 2.01}, "undoped_in_a_uniform_background": {"gap_change_eV": 0.021, "fermi_level_below_the_valence_edge_eV": 0.364, "optical_mass_in_electron_masses": 0.297, "unscreened_plasma_energy_eV": 2.01}, "undoped_with_rigid_bands": {"fermi_level_below_the_valence_edge_eV": 0.364, "optical_mass_in_electron_masses": 0.297, "unscreened_plasma_energy_eV": 2.01, "states_at_the_fermi_level_per_eV_cm3": 3.9e+21}}, "band_at_the_fermi_surface": {"slope_over_the_undoped_band's": 1.0, "at_each_pair_of_k_points": [0.99, 1.0, 1.0, 1.0], "with_only_the_seven_nearest_put_down_to_the_array": 0.99, "with_the_array's_own_slowing": 0.95, "weight_kept_percent": 92, "on_the_dopant_percent": 5.2, "mostly_in_its_shell": "p", "on_the_replaced_atom_when_undoped_percent": 1.5}, "scattering_potential_for_holes_eV_ang3": 46.0}, "LAK, a meta-GGA made for gaps and bonding": {"k_mesh": "6×6×6, through Γ", "spin": "It was run without spin.", "outcome": "Each dopant gives 1 free hole to the host's valence band, or 8.7×10²⁰ cm⁻³.", "undoped_gap_eV": 1.111, "gap_change_eV": -0.095, "conduction_edge": {"shift_eV": 0.068, "weight_kept_percent": 98, "on_the_dopant_percent": 1.2}, "valence_edge": {"shift_eV": 0.163, "weight_kept_percent": 92, "on_the_dopant_percent": 5.6, "split_between": [{"shift_eV": -0.695, "weight_percent": 7}, {"shift_eV": 0.163, "weight_percent": 92}]}, "next_valleys": [{"band": "conduction", "at": "L", "from_the_edge_when_undoped_eV": 0.451, "change_eV": 0.0}], "free_holes": {"with_the_dopant": {"fermi_level_below_the_valence_edge_eV": 0.318, "fermi_level_below_the_conduction_edge_eV": 1.333, "optical_mass_in_electron_masses": 0.339, "unscreened_plasma_energy_eV": 1.88}, "undoped_in_a_uniform_background": {"gap_change_eV": 0.018, "fermi_level_below_the_valence_edge_eV": 0.32, "optical_mass_in_electron_masses": 0.338, "unscreened_plasma_energy_eV": 1.88}, "undoped_with_rigid_bands": {"fermi_level_below_the_valence_edge_eV": 0.321, "optical_mass_in_electron_masses": 0.337, "unscreened_plasma_energy_eV": 1.88, "states_at_the_fermi_level_per_eV_cm3": 4.4e+21}}, "band_at_the_fermi_surface": {"slope_over_the_undoped_band's": 1.0, "at_each_pair_of_k_points": [0.99, 0.99, 1.0, 1.0], "with_only_the_seven_nearest_put_down_to_the_array": 0.98, "with_the_array's_own_slowing": 0.93, "weight_kept_percent": 89, "on_the_dopant_percent": 6.2, "mostly_in_its_shell": "p", "on_the_replaced_atom_when_undoped_percent": 1.5}, "scattering_potential_for_holes_eV_ang3": 49.0}, "agreement": "The methods agree on the number of free carriers. At the undoped lattice the gap narrows in HSE06, r²SCAN, TASK and LAK. Against the rigid bands', the optical mass changes by no more than 8% in HSE06, r²SCAN, TASK and LAK."}, "run_times": ["PBEsol relaxation of a doped cell in VASP, 6 runs (64 atoms): 180 to 321 s each on 8 vCPUs (AMD EPYC).", "r²SCAN relaxation of a doped cell in VASP, 2 runs (54 to 64 atoms): 360 to 563 s each on 16 vCPUs (AMD EPYC).", "r²SCAN relaxation of a doped cell in VASP (64 atoms): 1,385 s on 32 vCPUs (AMD EPYC).", "r²SCAN bands of the doped cell in VASP (54 atoms): 591 s on 32 vCPUs (AMD EPYC).", "r²SCAN stress of the doped cell in VASP (54 atoms): 828 s on 16 vCPUs (AMD EPYC).", "r²SCAN stress of the undoped cell in VASP (54 atoms): 840 s on 16 vCPUs (AMD EPYC).", "r²SCAN bands of the undoped cell in VASP (54 atoms): 616 s on 32 vCPUs (AMD EPYC).", "r²SCAN bands of the undoped cell with carriers in a uniform background in VASP (54 atoms): 399 s on 32 vCPUs (Intel Xeon).", "TASK bands of the doped cell in VASP (54 atoms): 616 s on 32 vCPUs (AMD EPYC).", "TASK bands of the undoped cell in VASP (54 atoms): 474 s on 32 vCPUs (AMD EPYC).", "TASK bands of the undoped cell with carriers in a uniform background in VASP (54 atoms): 613 s on 32 vCPUs (AMD EPYC).", "LAK bands of the doped cell in VASP (54 atoms): 996 s on 32 vCPUs (AMD EPYC).", "LAK bands of the undoped cell in VASP (54 atoms): 454 s on 32 vCPUs (AMD EPYC).", "LAK bands of the undoped cell with carriers in a uniform background in VASP (54 atoms): 476 s on 32 vCPUs (AMD EPYC).", "HSE06 bands of the doped cell in VASP (54 atoms): 2,136 s on 32 vCPUs (AMD EPYC).", "HSE06 bands of the undoped cell in VASP (54 atoms): 1,219 s on 32 vCPUs (Intel Xeon).", "HSE06 bands of the undoped cell with carriers in a uniform background in VASP (54 atoms): 1,412 s on 32 vCPUs (Intel Xeon)."]}